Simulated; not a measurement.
{"formula": "Y6BiAs3S2", "space_group": "C2/m", "property": "optical response and colour of a metal", "method": {"name": "r²SCAN", "program": "dft", "known_error": "In our tests on 21 metals, its reflectance near 633 nm missed the measured one by 4 percentage points in the median, but by 19 to 28 in copper, TiN and AuAl₂, and in an earlier test by 38 in VN."}, "notes": ["The spectrum is that of independent particles, without local fields or spin–orbit coupling. The free electrons' damping isn't calculated, but taken as 0.1 eV. The transitions between bands are smeared by 0.1 eV, and their lifetimes, which would smooth peaks and dips, are left out.", "A reflectance is a flat surface's at normal incidence, and the colour is that of its mirror reflection in daylight. They and ε are means over polarisations. The film is free-standing and has that mean ε, and the sunlight is AM1.5G. The sphere is far smaller than the wavelength, and a value for a range is a mean over photon energy.", "The lowest plasmon is taken as the first energy at which ε₁ rises through zero with an ε₂ under 2, or under 5 if that zero is sharp. The strongest peak of energy loss can lie far higher. Over 8 eV ε₁ often grazes zero, so the plasmon can be many eV wide, and another zero could have counted. Its energy hasn't been tested against measurement."], "values": {"unscreened_plasma_energy_of_free_electrons_eV": 3.91, "least_unscreened_plasma_energy_over_polarisations_eV": 3.77, "polarisation_of_plasmon_and_onset": "none, as they are those of the mean ε", "lowest_plasmon_eV": 16.43, "interband_onset_eV": null, "reflectance_percent": {"450 nm": 32, "550 nm": 27, "633 nm": 24, "650 nm": 24}, "permittivity_at_633_nm": {"ε1": 6.1, "ε2": 4.5}, "interband_ε2": {"0.5 eV": 8.9, "0.75 eV": 2.5, "1 eV": 2.3, "1.25 eV": 2.0, "1.5 eV": 2.9, "2 eV": 4.4, "3 eV": 8.4, "5 eV": 8.4}, "colour_CIELAB": {"L*": 59, "a*": -1, "b*": -8, "C*": 8}, "sunlight_absorbed_by_an_opaque_piece_percent": 63, "daylight_through_a_10_nm_film_percent": 57, "width_of_hyperbolic_range_eV": 0.0, "absorption_of_a_small_sphere_in_water_um2_per_um3": {"400 to 700 nm": 10, "700 to 1350 nm": 16}, "mean_interband_ε2_from_800_to_2500_nm": 2.9}, "structure": {"cell": {"a": 17.929, "b": 4.115, "c": 8.257, "beta": 103.33}, "sites": [["Y", "4i", 0.1672, 0, 0.5847], ["Y", "4i", 0.1737, 0, 0.0852], ["Y", "4i", 0.4988, 0, 0.7325], ["Bi", "2a", 0, 0, 0], ["As", "2c", 0, 0, 0.5], ["As", "4i", 0.3347, 0, 0.1698], ["S", "4i", 0.3301, 0, 0.662]], "relaxed_in": "r²SCAN", "starting_structure": "a calculated one from the Alexandria database"}, "ground_state": {"method": "r²SCAN", "program": "dft", "energy_above_hull_meV_per_atom": 50, "magnetic_order": "none"}, "notes_on_the_results": {"notes": ["The free electrons' plasma energy is 3.91 eV (4.0 along b, 4.0 at 33° from a and 3.8 at 20° from c). The mean ε₁ first rises through zero at 1.27 eV, but with an ε₂ of 2.8 that is too damped to count as a plasmon. With such a loss a zero counts only if its width is under a fifth of its energy, and this one's width is 0.27 eV, which depends on the assumed damping. The lowest zero that is sharp, or has little loss, is the plasmon at 16.43 eV.", "Up to 8 eV, the mean ε₂ of the transitions between bands has a local peak of 8.7 at 4.7 eV. It is already over 1 at 0.3 eV, the lowest energy that is looked at, so no onset is given. A clear window, in which it stays under 1 just above the plasmon, is looked for only where the plasmon lies under 5 eV.", "At 633 nm, depending on the polarisation, the reflectance runs from 23 to 26%, a contrast of 3 points.", "Between 0.5 and 5 eV, a small sphere of it in water absorbs with its most prominent peak at 1.15 eV, where its cross-section for each volume is 38 μm² per μm³ and ε is −3.6 + 2.2i for the polarisation that absorbs most. The sphere's plasmon needs ε₁ near −3.5 and a small ε₂.", "From 6.20 eV to 6.84 eV, ε₁ is negative for one polarisation and positive for another, and that is the widest of several such stretches. But to count as hyperbolic it has to be larger in size than ε₂ in both, and no such range is 0.05 eV wide. Within that stretch it comes nearest at 6.50 eV, where ε is −0.55 + 7.3i nearly perpendicular to the bc plane and 0.55 + 7.2i at 7° from c."]}, "run_times": {"this_property": ["r²SCAN single point with independent-particle optics (12 atoms, 240 k-points, 120-point k-mesh for the optics, 184 bands, k·p interpolation between the k-points): 68 s on 16 vCPUs (AMD EPYC)."]}}